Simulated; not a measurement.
{"formula": "CsBiPdF6", "space_group": "Cm", "property": "spin–orbit splittings at the band edges", "method": {"name": "r²SCAN with spin–orbit coupling", "program": "dft", "known_error": "In our tests on 11 semiconductors with no atom heavier than tellurium, r²SCAN's split-off energies were typically 5% under the measured ones (in Carrier and Wei, arXiv:cond-mat/0403409), while its gaps are usually too narrow, and its spin splittings have had only one test against measurement (Sakano et al., arXiv:1205.3005)."}, "notes": ["The bands, and so the gap, were made self-consistent with spin–orbit coupling, with no atom moved.", "Coordinates of k are in the reciprocal axes of the conventional cell.", "The remaining notes are on the crystal's structure and ground state.", "In our tests on compounds of Rh, Ir, Pd, Pt or Au with oxygen or a halogen, the gap in r²SCAN was typically 30 to 50% narrower than HSE06's, which may itself be too wide.", "With spin–orbit coupling a gap in r²SCAN is usually too narrow, so it needn't be nearer the real one than the gap without."], "caution": "Some of these results are doubtful; see the notes after them.", "structure": {"cell": {"a": 10.861, "b": 7.318, "c": 4.53, "beta": 91.84}, "sites": [["Cs", "2a", 0, 0, 0], ["Bi", "2a", 0.3611, 0, 0.5167], ["Pd", "2a", 0.6865, 0, 0.4444], ["F", "2a", 0.1707, 0, 0.5209], ["F", "2a", 0.332, 0, 0.0466], ["F", "4b", 0.053, 0.3228, 0.3922], ["F", "4b", 0.3207, 0.313, 0.4963]], "relaxed_in": "r²SCAN", "starting_structure": "a calculated one from the Alexandria database"}, "values": {"r²SCAN_gap_without_the_coupling_eV": 1.72, "r²SCAN_gap_with_the_coupling_eV": 1.62, "valence_top_at": "near k = (0.92, 0.03, −0.5)", "conduction_bottom_at": "near k = (0.02, 0.01, −0.48)", "valence_spin_splitting_meV": 7, "valence_spin_splitting_coefficient_α_eV_Å": 0.07, "conduction_spin_splitting_meV": 4, "conduction_spin_splitting_coefficient_α_eV_Å": 0.17}, "ground_state": {"method": "r²SCAN", "program": "dft", "energy_above_hull_meV_per_atom": 69, "magnetic_order": "none"}, "notes_on_the_results": {"notes": ["r²SCAN's gap with the coupling, 1.62 eV, is well under HSE06's with spin–orbit coupling, 3.31, which can make the spin splittings many times too large.", "Without the coupling, the valence edge at the zone-boundary point k = (1, 0, −0.5) has three levels within 361 meV. With it, the second pair of levels there lies 221 meV lower than the first, and the third 449 meV lower. The closest fit to one threefold level has a split-off energy of 238 meV. That doesn't count as a value, since levels so far apart may be unrelated, and fit by chance.", "Without the coupling, the conduction edge isn't a threefold level that lies clear of the other bands, so it gets no split-off energy.", "Spins at the valence edge: the band's two branches lie 6.8 meV apart. The edge lies 0.054 Å⁻¹ from the zone-boundary point k = (1, 0, −0.5), where time reversal makes them meet, and 1.2 meV higher than the band there. Near that point they part by 2αk, with a linear coefficient α of 0.07 eV Å along [2 0 1], under 0.05 along [0 1 0], and next to nothing at right angles to both. The spins mix Rashba's pattern with Dresselhaus's. Their component along any one axis makes up at most 86% of their squared length, with each direction of k weighted by its splitting squared. But the spin–orbit field that splits the branches keeps less to one axis than the spins do, since they follow it more fully along some axes than along others. The field's share, which is the largest α² over the sum of α² along α's three principal axes, is 77%, and counts as the overall share. Rashba's pattern makes up 33% of the spins' squared length, with the same weights.", "Spins at the conduction edge: the band's two branches lie 4.0 meV apart. The edge lies 0.032 Å⁻¹ from the zone-boundary point k = (0, 0, 0.5), where time reversal makes them meet, and under 1 meV lower than the band there. Near that point they part by 2αk, with a linear coefficient α of 0.17 eV Å along [0 1 0], 0.06 roughly along [0 0 1], and next to nothing at right angles to both. The edge's offset is partly in a direction with less splitting, and parts the levels only as 0.012 Å⁻¹ would at the largest α. The spins keep mostly to one axis, roughly along [1 0 −3]. Their component along it makes up 90% of their squared length, with each direction of k weighted by its splitting squared. Rashba's pattern makes up 28% of the spins' squared length, with the same weights.", "The remaining notes are on the crystal's structure and ground state.", "The crystal's relaxation began in space group P1 with 9 atoms in the primitive cell, and ended within 0.03 Å of the higher symmetry of space group Cm."]}, "run_times": {"this_property": ["r²SCAN+SOC single point with band energies (9 atoms, 48 k-points, with a search for the band edges over many further k-points): 49 s on 16 vCPUs (Intel Xeon)."]}}